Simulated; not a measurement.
{"formula": "Na2PaNpO6", "space_group": "P2_1/c", "property": "relaxed structure and formation energy", "method": {"name": "r²SCAN", "program": "dft", "known_error": "On compounds of Pa to Cm in our tests, with or without rVV10, it missed over 50 measured formation enthalpies by 0.07 to 0.08 eV per atom and 147 volumes by 2.2% on average."}, "notes": ["A learned potential took the relaxation's first steps, and DFT finished it. No distortion of lower symmetry was looked for, except any that an order of spins or orbitals brings, so the crystal may be unstable against one.", "The values with spin–orbit coupling rest on a further run, with no atom moved and the spins started along c. All the others leave it out. With Pa to Cm we haven't tested the coupling's effect on the formation energy against measurement, and it can differ much between functionals and between programs.", "The hull is built from a list of measured and predicted phases of these elements, in the same method. Most of those were relaxed by a learned potential and then loosely by DFT, which in a few left the potential's cell as it was.", "In our tests the cohesive energies of Th to Cm missed by up to 1 eV per atom.", "A label such as O1 counts that element's sites, in the structure's order.", "The formation energy is relative to bcc Na, tetragonal Pa, α-Np and O₂ molecules.", "Our list of phases has no other structure of this formula, so none was compared.", "Few compounds of Pa have been made, so a missing competing phase is likelier than usual.", "A partly filled 5f shell has several states in r²SCAN, and a calculation can end in one that is up to 0.1 eV per atom above the lowest, with another gap and another ranking of the magnetic orders.", "The moments on neptunium are the spins alone, without the orbital moment, which opposes the spin and is usually as large or larger. The real moments on neptunium, and their order, may be quite different, or they may vanish.", "Protactinium and neptunium have no stable isotopes, so this crystal is radioactive.", "With spin–orbit coupling a gap in r²SCAN is usually too narrow, so it needn't be nearer the real one than the gap without.", "r²SCAN can choose the wrong magnetic order, or give one to a crystal that really has none."], "caution": "Some of these results are doubtful; see the notes after them.", "values": {"formation_energy_eV_per_atom": -3.112, "energy_above_hull_meV_per_atom": 49, "cohesive_energy_eV_per_atom": 6.11, "band_gap_eV": 1.11, "gap_is_direct": false, "least_direct_gap_eV": 1.14, "density_g_per_cm3": 7.13, "volume_Å3_per_atom": 14.21, "magnetic_order": "ferromagnetic", "kind_of_order_is_decided_in_this_method": false, "net_moment_μB_per_formula_unit": 2.0, "formation_energy_with_spin_orbit_eV_per_atom": -3.138, "band_gap_with_spin_orbit_eV": 0.97, "dimensions_of_bonding": 3, "is_polar": false, "nearest_neighbours_Å": {"Np–O": 2.09, "Pa–O": 2.11, "Na–O": 2.38}, "neighbours": {"Na": "8 O at 2.38 to 3.00 Å [2 more O at 3.46 to 3.48 Å]", "Pa": "6 O (2 at 2.11, 2 at 2.21 and 2 at 2.23 Å) [PaO₆ octahedron]", "Np": "6 O (2 at 2.09, 2 at 2.11 and 2 at 2.25 Å) [NpO₆ octahedron]", "O1": "1 Pa at 2.11 Å, 1 Np at 2.25 Å and 2 Na at 2.38 and 2.58 Å", "O2": "1 Np at 2.11 Å, 1 Pa at 2.21 Å and 3 Na (1 at 2.39, 1 at 2.84 and 1 at 3.00 Å)", "O3": "1 Np at 2.09 Å, 1 Pa at 2.23 Å and 3 Na (1 at 2.42, 1 at 2.85 and 1 at 2.90 Å)"}, "shortest_distances_of_other_pairs_Å": {"Na–Np": 3.43, "Na–Pa": 3.45}, "lowest_mixture_of_other_formulas": [{"formula": "NaPa3O8", "space_group": "C2/m", "share_of_atoms": 0.4, "formation_energy_eV_per_atom": -3.708, "structure_is_from": "our own calculations"}, {"formula": "Na4NpO5", "space_group": "I4/m", "share_of_atoms": 0.333, "formation_energy_eV_per_atom": -2.438, "structure_is_from": "the Materials Project"}, {"formula": "NpO2", "space_group": "Fm-3m", "share_of_atoms": 0.15, "formation_energy_eV_per_atom": -3.689, "structure_is_from": "the Materials Project"}, {"formula": "Na2NpO4", "space_group": "Pbam", "share_of_atoms": 0.117, "formation_energy_eV_per_atom": -2.678, "structure_is_by_analogy": true}], "energy_above_that_mixture_meV_per_atom": 49}, "structure": {"cell": {"a": 5.785, "b": 5.896, "c": 10.066, "beta": 124.13}, "sites": [["Na", "4e", 0.2581, 0.0366, 0.7521], ["Pa", "2a", 0, 0, 0], ["Np", "2d", 0.5, 0, 0.5], ["O", "4e", 0.1406, 0.04, 0.2423], ["O", "4e", 0.2569, 0.6928, 0.0558], ["O", "4e", 0.3644, 0.2065, 0.0523]], "relaxed_in": "r²SCAN", "before_relaxation": {"source": "a calculated one from the Alexandria database", "space_group": "P2_1/c", "cell": {"a": 5.83, "b": 5.975, "c": 10.183, "beta": 124.7}, "sites": [["Na", "4e", 0.2559, 0.0312, 0.7501], ["Pa", "2a", 0, 0, 0], ["Np", "2d", 0.5, 0, 0.5], ["O", "4e", 0.1556, 0.0321, 0.2505], ["O", "4e", 0.2526, 0.6985, 0.0495], ["O", "4e", 0.3532, 0.2044, 0.0497]]}}, "notes_on_the_results": {"notes": ["The lowest orders that were compared lie within 1 meV per magnetic atom of each other, so in this method the crystal would order only below about 10 K, if at all, unless other pairs of spins couple more strongly.", "Through its 8 O, Na shares faces with 1 Pa and 1 Np, edges with 4 Na, 2 Pa and 2 Np, and corners with 6 Na, 1 Pa and 1 Np. Through its 6 O, Pa shares faces with 2 Na, edges with 4 Na, and corners with 2 Na and 6 Np. Through its 6 O, Np shares faces with 2 Na, edges with 4 Na, and corners with 2 Na and 6 Pa.", "The magnetic order is undecided, since the lowest states are too close to rank with confidence.", "The gap depends on the order: in r²SCAN and on the same k-points, another state, with opposed spins and no net moment, has a gap that is 0.08 eV wider.", "The band gap is indirect, from the zone-boundary point k = (0.5, 0, 0) to Γ. Both edges of the gap belong to the majority spin. The least direct gap within one spin lies at the zone-boundary point k = (0.5, 0, 0). r²SCAN puts the filled 5f levels of neptunium too high and the empty ones too low, so the real gap may be much wider than r²SCAN's, as it was by 1.5 to 2 eV in our tests of three dioxides. Here k is in the reciprocal axes of the conventional cell.", "Spin–orbit coupling changes the gap by at most a third, and on average narrows the direct gaps by under a third of the least one, so the bands are taken not to be inverted by it."]}, "run_times": {"relaxation_and_ground_state": ["The learned potential PET-OMat, first guess at the structure, which DFT may not use (20 atoms): 7 s on 4 vCPUs (Intel Xeon).", "r²SCAN single point, 7 runs (20 atoms): from 25 s (24 k-points, light settings) to 1.9 min (36 k-points, spin-polarised) on 4 vCPUs (Intel Xeon), summing to 7.0 min.", "r²SCAN single point, 18 runs (spin-polarised): from 13 s (40 atoms, 12 k-points, light settings) to 4.8 min (40 atoms, 80 k-points) on 16 vCPUs, summing to 27 min.", "r²SCAN relaxation (20 atoms, 36 k-points, spin-polarised, 16 steps): 2.3 min on 16 vCPUs (AMD EPYC).", "r²SCAN single point with band energies, 3 runs (20 atoms, spin-polarised): from 44 s (24 k-points, bands at 18 k-points) to 2.5 min (160 k-points, bands at 97 k-points) on 16 vCPUs (Intel Xeon), summing to 5.0 min.", "r²SCAN+SOC single point with band energies, 2 runs (20 atoms, 24 k-points): 5.0 min (bands at 18 k-points) and 10 min (with a search for the band edges over many further k-points) on 16 vCPUs.", "Together these used 14 vCPU-hours."]}}